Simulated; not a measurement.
{"formula": "BaB2Se6", "space_group": "Cmce", "property": "point defect", "of": {"defect": "Ba vacancy"}, "method": {"name": "r²SCAN supercell at one k-point, searched from several starting structures in PBEsol, corrected for its size, and set against HSE06's band edges", "program": "VASP 6.6.1, with our DFT code for the band edges and the permittivity, and pydefect 0.10.1 for the correction"}, "notes": ["Two or more of the vacancy's holes can bond the anions around it in many ways, and the search began from few of those. In our tests on cations' vacancies a wider one lowered some states by over 1 eV, and changed the stable charges of 25 of 38, mostly by adding a positive one low in the gap. So at the charges that hold that many holes the energy may be too high, and a stable charge or a level may be missing or wrong.", "The remaining notes are on the crystal's structure and ground state.", "The gap in r²SCAN is typically 20 to 30% too narrow, by our tests."], "caution": "Some of these results are doubtful; see the notes after them.", "structure": {"cell": {"a": 11.398, "b": 7.715, "c": 10.515}, "sites": [["Ba", "4a", 0, 0, 0], ["B", "8d", 0.3867, 0, 0], ["Se", "8f", 0, 0.0993, 0.3634], ["Se", "16g", 0.208, 0.1853, 0.5921]], "relaxed_in": "r²SCAN", "starting_structure": "a measured one from the Crystallography Open Database"}, "values": {"host_band_gap_eV": 2.71, "stable_charges": [0, -2], "further_charges_may_be_stable": true, "transition_levels": [{"charges": "0/-2", "above_valence_band_eV": 0.61, "below_conduction_band_eV": 2.11}], "formation_energy_with_fermi_level_at_valence_band_top_eV": {"+1": 2.03, "0": 1.86, "-2": 3.08}, "formation_energy_with_fermi_level_in_mid_gap_eV": 0.36, "growth_for_these_energies": {"favours_the_defect": "most", "chemical_potentials_from_elements_at_0_K_eV": {"Ba": -4.92}, "in_equilibrium_with": ["solid Ba₂B₄Se₁₃ from the Materials Project", "solid BaB₂Se₄ (structure by analogy)", "solid BSe from our own calculations"]}, "opposite_growth": {"chemical_potentials_from_elements_at_0_K_eV": {"Ba": -4.82}, "in_equilibrium_with": ["solid Ba₂B₄Se₁₃ from the Materials Project", "solid Ba₇B₄Se₁₃ from the Materials Project"], "adds_to_formation_energy_eV": 0.1}, "unpaired_electrons": {"0": 2, "-2": 0}}, "ground_state": {"method": "r²SCAN", "program": "our DFT code", "energy_above_hull_meV_per_atom": 4, "magnetic_order": "none"}, "notes_on_the_results": {"notes": ["Charges from +2 to −2 were calculated, in a supercell of 54 atoms whose images lie 10.5 Å apart. There, at one mean-value k-point, away from Γ, VASP relaxed 14 defect structures with PBEsol, and then, with r²SCAN, the best at each charge that the defect held. A relaxation stops, often at its first step in the second functional, once it is predicted to gain under 4 meV more in the first or 8 meV in the second, and that gain is counted. One that runs out of steps may have up to 50 meV left. The size correction (after Kumagai and Oba) uses a static permittivity taken as 10.9 to 18.0 by axis. In our DFT code's perturbation theory with r²SCAN a polar vibration is too near zero in frequency to fix the permittivity, and that vibration is taken as real and very soft.", "Aligned by the mean electrostatic potential, HSE06's valence-band top lies 0.33 eV below r²SCAN's, and its conduction-band bottom 0.34 eV above r²SCAN's, whose gap is 2.03 eV with the supercell's settings. Unless it is said below, a deep level stays put while those edges move, so its depth changes by that edge's shift.", "The level (0/−2) is where those two charges cross, but the charge −1 may be stable between them, since its hole might trap itself in so polar a crystal, and no distortion that would trap it was calculated. The charge of 0 may not be stable at all, since the state at a charge of −1 may lie lower. No positive state was found to be stable in the gap (though the crossing (+1/0) lies only 0.17 eV inside the valence band).", "At a charge of 0, with two unpaired electrons and 69% of the atoms' spin on six Se, its 12 nearest Se (at first 3.41 to 3.90 Å away) move by up to 0.1 Å outwards and 0.2 Å inwards, and its 4 nearest B (at first 4.07 Å away) move by under 0.05 Å on average. At a charge of −2, its 12 nearest Se (at first 3.41 to 3.90 Å away) move by up to 0.2 Å outwards and 0.2 Å inwards, and its 4 nearest B (at first 4.07 Å away) move about 0.05 Å inwards.", "At a charge of +2 it or the atoms near it can rearrange, but the best such structure that was found misses being stable by 0.69 eV where it comes nearest: its 12 nearest Se (at first 3.41 to 3.90 Å away) move by up to 0.2 Å outwards and 0.8 Å inwards, and its 4 nearest B (at first 4.07 Å away) move by up to 0.2 Å outwards and 0.1 Å inwards, and two Se have formed a bond of 2.49 Å.", "These energies put the crystal 4 meV per atom above its competing phases of other formulas, which is within the functional's error, so it is taken as level with them, which narrows the chemical potentials' range or fixes them.", "These further numbers aren't settled. A state at a charge of −1 isn't counted, since a carrier might trap itself more deeply. If it is counted, then by r²SCAN's own states, at +2, +1, 0, −1 and −2, the metastable (−1/−2) lies 0.40 eV above the valence-band top. A carrier in a wide orbital is counted from its band edge there, and moves with it from r²SCAN to HSE06. The energy of so spread a hole depends on the cell. At its one k-point, the perfect crystal's highest filled level lies 0.23 eV below the valence-band top.", "These numbers aren't settled, and are only for information. With the Fermi level at the valence-band top, the formation energy came out at 2.56 eV at a charge of +2.", "With the Fermi level less than 1.17 eV below the conduction-band bottom its energy is below zero, so it would form until it had pushed the Fermi level back.", "At a charge of +1, where it isn't stable, the last carriers may be the band's own, which only so small a cell holds near the defect. Each charge's spin was chosen at a k-point that splits degenerate levels, and in PBEsol unless another came close there, so a higher one may be the true one. HSE06 often makes so wide a gap too narrow, by a few tenths of an eV or, in the widest, by over 2 eV, so levels may lie further from one edge or both than is given, and one just inside the true gap may be missed. The edges' error also passes into the formation energies of charged states, and of those with a shallow or localised carrier."], "on_the_method": {"known_error": "This sort of defect wasn't checked systematically, but donors' levels deeper than 0.1 eV were 0.4 eV from measured ones on average, and anion vacancies' 0.6 eV; formation energies were 0.5 eV off for Schottky and Frenkel pairs, nearly all in halides, and a like calculation of neutral oxygen vacancies was 0.8 eV off."}}, "run_times": {"this_property": ["Our DFT code, r²SCAN single point, 2 runs (18 atoms): 11 s (24 k-points) and 25 s (96 k-points) on 4 vCPUs (AMD EPYC).", "Our DFT code, HSE06 single point with band energies (18 atoms, 24 k-points, bands at 3 k-points): 4.5 min on 16 vCPUs (AMD EPYC).", "Our DFT code, r²SCAN single point with band energies (18 atoms, 63 k-points, bands at 4 k-points): 19 s on 4 vCPUs (AMD EPYC).", "Our DFT code, r²SCAN DFPT Γ-point phonons, permittivity and Born charges with their ground state (18 atoms, 32 k-points, further k-points of its own for the field's response): 1.8 min on 16 vCPUs (AMD EPYC).", "Our DFT code, r²SCAN DFPT Γ-point phonons with their ground state (18 atoms, 144 k-points): 2.5 min on 16 vCPUs (AMD EPYC).", "pydefect, finite-size charge corrections, 15 runs: 2 s each on 4 vCPUs, summing to 30 s.", "Its runs, timed or not, include those on the perfect crystal, and any on an element, but not those behind its hull of competing phases."]}}